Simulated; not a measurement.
{"series": "Guests in WSi₂, on the Si site", "what_changes": "the guest", "about": "These values are gathered from the members' own records, and the series may have further members that aren't given here. A pair of members is compared in the methods that have both. The methods disagree on it if two put it in opposite orders, each by more than any stated margin, and it's otherwise too close to tell if one is within that margin. Signs are counted likewise. A percentage is null where the mean size is within the margin. Agreement between methods doesn't show that they're right.", "quantities": [{"quantity": "the solution energy from the guest's element, with the replaced atom going to its own pure element, in eV", "methods_and_checks": ["Calculated in the DFT code at 0 K, at r²SCAN's structures, which began from a learned potential's search. The other methods are single points. These solution energies haven't been checked against measurements."], "members": [{"member": "Li", "note": "Its own record lists a doubt.", "PBEsol": 0.93, "RPBE": 0.63, "optB86b-vdW": 0.63}, {"member": "Be", "note": "Its own record lists a doubt.", "PBEsol": 0.41, "RPBE": 0.14, "optB86b-vdW": 0.2}, {"member": "Na", "note": "Its own record lists a doubt.", "r²SCAN": 3.31, "PBEsol": 3.6, "RPBE": 3.36, "optB86b-vdW": 3.14}, {"member": "Mg", "note": "Its own record lists a doubt.", "r²SCAN": 1.17, "PBEsol": 1.44, "RPBE": 1.17, "optB86b-vdW": 1.09}, {"member": "Al", "note": "Its own record lists a doubt.", "r²SCAN": -0.12, "PBEsol": 0.15, "RPBE": -0.07, "optB86b-vdW": -0.08}, {"member": "K", "note": "Its own record lists a doubt.", "r²SCAN": 7.05, "PBEsol": 6.95, "RPBE": 7.11, "optB86b-vdW": 6.45}, {"member": "Ca", "note": "Its own record lists a doubt.", "r²SCAN": 3.89, "PBEsol": 3.85, "RPBE": 3.77, "optB86b-vdW": 3.33}, {"member": "Sc", "note": "Its own record lists a doubt.", "r²SCAN": 1.23, "PBEsol": 1.41, "RPBE": 1.24, "optB86b-vdW": 1.02}, {"member": "Ti", "note": "Its own record lists a doubt.", "r²SCAN": 0.89, "PBEsol": 1.15, "RPBE": 0.91, "optB86b-vdW": 0.84}, {"member": "V", "note": "Its own record lists a doubt.", "r²SCAN": 1.82, "PBEsol": 2.09, "RPBE": 1.75, "optB86b-vdW": 1.79}, {"member": "Fe", "note": "Its own record lists a doubt.", "r²SCAN": 1.6, "PBEsol": 1.97, "RPBE": 1.55, "optB86b-vdW": 1.7}, {"member": "Co", "note": "Its own record lists a doubt.", "r²SCAN": 1.73, "PBEsol": 2.06, "RPBE": 1.71, "optB86b-vdW": 1.82}, {"member": "Ni", "note": "Its own record lists a doubt.", "PBEsol": 1.22, "RPBE": 0.96, "optB86b-vdW": 1.01}, {"member": "Cu", "note": "Its own record lists a doubt.", "PBEsol": 1.24, "RPBE": 1.01, "optB86b-vdW": 1.03}, {"member": "Ga", "note": "Its own record lists a doubt.", "r²SCAN": 0.39, "PBEsol": 0.54, "RPBE": 0.48, "optB86b-vdW": 0.41}, {"member": "Ge", "note": "Its own record lists a doubt.", "r²SCAN": 0.8, "PBEsol": 0.76, "RPBE": 0.79}, {"member": "Y", "note": "Its own record lists a doubt.", "r²SCAN": 3.57, "PBEsol": 3.54, "RPBE": 3.32, "optB86b-vdW": 3.08}, {"member": "Zr", "note": "Its own record lists a doubt.", "r²SCAN": 2.36, "PBEsol": 2.48, "RPBE": 2.2, "optB86b-vdW": 2.1}, {"member": "Nb", "note": "Its own record lists a doubt.", "r²SCAN": 2.75, "PBEsol": 2.93, "RPBE": 2.59, "optB86b-vdW": 2.6}, {"member": "Mo", "note": "Its own record lists a doubt.", "r²SCAN": 3.63, "PBEsol": 3.8, "RPBE": 3.41, "optB86b-vdW": 3.49}, {"member": "Ru", "note": "Its own record lists a doubt.", "r²SCAN": 3.2, "PBEsol": 3.24, "RPBE": 2.82, "optB86b-vdW": 2.94}, {"member": "Rh", "note": "Its own record lists a doubt.", "r²SCAN": 2.25, "PBEsol": 2.24, "RPBE": 1.91, "optB86b-vdW": 2.01}, {"member": "Pd", "note": "Its own record lists a doubt.", "r²SCAN": 1.93, "PBEsol": 1.84, "RPBE": 1.63, "optB86b-vdW": 1.65}, {"member": "Ag", "note": "Its own record lists a doubt.", "r²SCAN": 2.84, "PBEsol": 2.7, "RPBE": 2.61, "optB86b-vdW": 2.52}, {"member": "Cd", "note": "Its own record lists a doubt.", "r²SCAN": 2.71, "PBEsol": 2.7, "RPBE": 2.67, "optB86b-vdW": 2.49}, {"member": "In", "note": "Its own record lists a doubt.", "r²SCAN": 2.34, "PBEsol": 2.44, "RPBE": 2.45, "optB86b-vdW": 2.27}, {"member": "Sn", "note": "Its own record lists a doubt.", "r²SCAN": 2.29, "PBEsol": 2.33, "RPBE": 2.29, "optB86b-vdW": 2.19}, {"member": "Sb", "note": "Its own record lists a doubt.", "r²SCAN": 2.76, "PBEsol": 2.67, "RPBE": 2.7, "optB86b-vdW": 2.59}, {"member": "La", "note": "Its own record lists a doubt.", "r²SCAN": 5.87, "PBEsol": 5.62, "RPBE": 5.48, "optB86b-vdW": 5.22}, {"member": "Hf", "note": "Its own record lists a doubt.", "r²SCAN": 1.98, "PBEsol": 2.17, "RPBE": 1.93, "optB86b-vdW": 1.82}, {"member": "Ta", "note": "Its own record lists a doubt.", "r²SCAN": 2.58, "PBEsol": 2.79, "RPBE": 2.46, "optB86b-vdW": 2.47}, {"member": "Re", "note": "Its own record lists a doubt.", "r²SCAN": 4.02, "PBEsol": 4.22, "RPBE": 3.77, "optB86b-vdW": 3.91}, {"member": "Os", "note": "Its own record lists a doubt.", "r²SCAN": 3.82, "PBEsol": 3.87, "RPBE": 3.43, "optB86b-vdW": 3.55}, {"member": "Ir", "note": "Its own record lists a doubt.", "r²SCAN": 2.75, "PBEsol": 2.76, "RPBE": 2.38, "optB86b-vdW": 2.5}, {"member": "Pt", "note": "Its own record lists a doubt.", "r²SCAN": 1.99, "PBEsol": 1.96, "RPBE": 1.68, "optB86b-vdW": 1.75}, {"member": "Au", "note": "Its own record lists a doubt.", "r²SCAN": 2.7, "PBEsol": 2.55, "RPBE": 2.4, "optB86b-vdW": 2.38}, {"member": "Bi", "note": "Its own record lists a doubt.", "r²SCAN": 4.71, "PBEsol": 4.48, "RPBE": 4.54, "optB86b-vdW": 4.34}]}, {"quantity": "the migration barrier of the guest and a vacancy as a pair, along the easiest direction, in eV", "methods_and_checks": ["Calculated in the DFT code at 0 K, at r²SCAN's structures, which began from a learned potential's search. The other methods are single points. In compounds, activation energies were on average 51% off the measured ones, and 9 of 10 were too high. That misses our mark for the values."], "members": [{"member": "Li", "note": "Its own record lists a doubt.", "r²SCAN": 0.42, "PBEsol": 0.43, "RPBE": 0.38, "optB86b-vdW": 0.34}, {"member": "Be", "note": "Its own record lists a doubt.", "r²SCAN": 0.68, "PBEsol": 0.7, "RPBE": 0.65, "optB86b-vdW": 0.63}, {"member": "Na", "note": "Its own record lists a doubt.", "r²SCAN": 1.05, "PBEsol": 0.99, "RPBE": 0.96, "optB86b-vdW": 0.9}, {"member": "Mg", "note": "Its own record lists a doubt.", "r²SCAN": 0.77, "PBEsol": 0.77, "RPBE": 0.72}, {"member": "Al", "note": "Its own record lists a doubt.", "r²SCAN": 0.63, "PBEsol": 0.64, "RPBE": 0.59, "optB86b-vdW": 0.57}, {"member": "Si (the host's own)", "note": "Its own record lists a doubt.", "r²SCAN": 0.67, "PBEsol": 0.67, "RPBE": 0.62, "optB86b-vdW": 0.61}, {"member": "K", "note": "Its own record lists a doubt.", "r²SCAN": 1.55, "PBEsol": 1.47, "RPBE": 1.42, "optB86b-vdW": 1.39}, {"member": "Ca", "note": "Its own record lists a doubt.", "r²SCAN": 1.4, "PBEsol": 1.41, "RPBE": 1.37, "optB86b-vdW": 1.32}, {"member": "Co", "note": "Its own record lists a doubt.", "r²SCAN": 0.38, "PBEsol": 0.31, "RPBE": 0.29, "optB86b-vdW": 0.24}, {"member": "Ni", "note": "Its own record lists a doubt.", "r²SCAN": 0.44, "PBEsol": 0.55, "RPBE": 0.47, "optB86b-vdW": 0.5}, {"member": "Cu", "note": "Its own record lists a doubt.", "r²SCAN": 0.65, "PBEsol": 0.67, "RPBE": 0.58, "optB86b-vdW": 0.61}, {"member": "Ga", "note": "Its own record lists a doubt.", "r²SCAN": 0.7, "RPBE": 0.66, "optB86b-vdW": 0.63}, {"member": "Ge", "note": "Its own record lists a doubt.", "r²SCAN": 0.81, "PBEsol": 0.81, "RPBE": 0.75, "optB86b-vdW": 0.73}, {"member": "Rh", "note": "A host atom's hop limits the path, and atoms can take wrong sites well under its top. Cycles with two host atoms on wrong sites weren't tried, so the barrier is an upper bound. Its own record lists a doubt.", "r²SCAN": 0.95, "PBEsol": 0.79, "RPBE": 0.75, "optB86b-vdW": 0.73}, {"member": "Pd", "note": "Its own record lists a doubt.", "r²SCAN": 0.61, "PBEsol": 0.51, "RPBE": 0.48, "optB86b-vdW": 0.45}, {"member": "Ag", "note": "Its own record lists a doubt.", "r²SCAN": 0.67, "PBEsol": 0.62, "RPBE": 0.61, "optB86b-vdW": 0.57}, {"member": "Cd", "note": "Its own record lists a doubt.", "r²SCAN": 0.84, "PBEsol": 0.81, "RPBE": 0.79, "optB86b-vdW": 0.75}, {"member": "In", "note": "Its own record lists a doubt.", "r²SCAN": 0.89, "PBEsol": 0.88, "RPBE": 0.84, "optB86b-vdW": 0.81}, {"member": "Sn", "note": "Its own record lists a doubt.", "r²SCAN": 0.91, "PBEsol": 0.89, "RPBE": 0.83, "optB86b-vdW": 0.82}, {"member": "Sb", "note": "Its own record lists a doubt.", "r²SCAN": 1.08, "PBEsol": 1.05, "RPBE": 0.98, "optB86b-vdW": 0.98}, {"member": "La", "note": "A host atom's hop limits the path, and atoms can take wrong sites well under its top. Cycles with two host atoms on wrong sites weren't tried, so the barrier is an upper bound. Its own record lists a doubt.", "r²SCAN": 2.15, "PBEsol": 2.09, "RPBE": 2.0, "optB86b-vdW": 1.98}, {"member": "Ir", "note": "A host atom's hop limits the path, and atoms can take wrong sites well under its top. Cycles with two host atoms on wrong sites weren't tried, so the barrier is an upper bound. Its own record lists a doubt.", "r²SCAN": 1.27, "PBEsol": 1.08, "RPBE": 0.97, "optB86b-vdW": 1.0}, {"member": "Pt", "note": "Its own record lists a doubt.", "r²SCAN": 0.67, "PBEsol": 0.59, "RPBE": 0.53, "optB86b-vdW": 0.52}, {"member": "Au", "note": "Its own record lists a doubt.", "r²SCAN": 0.71, "PBEsol": 0.64, "RPBE": 0.62, "optB86b-vdW": 0.59}, {"member": "Bi", "note": "Its own record lists a doubt.", "r²SCAN": 1.19, "PBEsol": 1.14, "RPBE": 1.07, "optB86b-vdW": 1.07}]}, {"quantity": "the activation energy at a fixed concentration of vacancies, in eV", "methods_and_checks": ["Calculated in the DFT code at 0 K, at r²SCAN's structures, which began from a learned potential's search. The other methods are single points. In compounds, activation energies were on average 51% off the measured ones, and 9 of 10 were too high. That misses our mark for the values."], "members": [{"member": "Li", "note": "Its own record lists a doubt.", "r²SCAN": 1.01, "PBEsol": 0.86, "RPBE": 0.8, "optB86b-vdW": 0.79}, {"member": "Be", "note": "Its own record lists a doubt.", "r²SCAN": 1.14, "PBEsol": 1.05, "RPBE": 0.99, "optB86b-vdW": 0.99}, {"member": "Na", "note": "Its own record lists a doubt.", "r²SCAN": 1.15, "PBEsol": 0.96, "RPBE": 0.92, "optB86b-vdW": 0.92}, {"member": "Mg", "note": "Its own record lists a doubt.", "r²SCAN": 1.0, "PBEsol": 0.88, "RPBE": 0.83, "optB86b-vdW": 0.82}, {"member": "Al", "note": "Its own record lists a doubt.", "r²SCAN": 0.86, "PBEsol": 0.8, "RPBE": 0.75, "optB86b-vdW": 0.75}, {"member": "K", "note": "Its own record lists a doubt.", "r²SCAN": 0.4, "PBEsol": 0.31, "RPBE": 0.3, "optB86b-vdW": 0.31}, {"member": "Ca", "note": "Its own record lists a doubt.", "r²SCAN": 0.51, "PBEsol": 0.49, "RPBE": 0.52, "optB86b-vdW": 0.5}, {"member": "Co", "note": "Its own record lists a doubt.", "r²SCAN": 0.62, "PBEsol": 0.46, "RPBE": 0.41, "optB86b-vdW": 0.38}, {"member": "Ni", "note": "Its own record lists a doubt.", "r²SCAN": 0.91, "PBEsol": 0.93, "RPBE": 0.85, "optB86b-vdW": 0.9}, {"member": "Cu", "note": "Its own record lists a doubt.", "r²SCAN": 1.21, "PBEsol": 1.09, "RPBE": 0.99, "optB86b-vdW": 1.04}, {"member": "Ga", "note": "Its own record lists a doubt.", "r²SCAN": 0.88, "PBEsol": 0.82, "RPBE": 0.77, "optB86b-vdW": 0.77}, {"member": "Ge", "note": "Its own record lists a doubt.", "r²SCAN": 0.59, "PBEsol": 0.62, "RPBE": 0.54, "optB86b-vdW": 0.54}, {"member": "Rh", "note": "A host atom's hop limits the path, and atoms can take wrong sites well under its top. Cycles with two host atoms on wrong sites weren't tried, so the barrier is an upper bound. Its own record lists a doubt.", "r²SCAN": 0.6, "PBEsol": 0.54, "RPBE": 0.51, "optB86b-vdW": 0.48}, {"member": "Pd", "note": "Its own record lists a doubt.", "r²SCAN": 0.93, "PBEsol": 0.79, "RPBE": 0.74, "optB86b-vdW": 0.73}, {"member": "Ag", "note": "Its own record lists a doubt.", "r²SCAN": 1.05, "PBEsol": 0.89, "RPBE": 0.84, "optB86b-vdW": 0.84}, {"member": "Cd", "note": "Its own record lists a doubt.", "r²SCAN": 0.94, "PBEsol": 0.84, "RPBE": 0.78, "optB86b-vdW": 0.78}, {"member": "In", "note": "Its own record lists a doubt.", "r²SCAN": 0.71, "PBEsol": 0.67, "RPBE": 0.61, "optB86b-vdW": 0.61}, {"member": "Sn", "note": "Its own record lists a doubt.", "r²SCAN": 0.36, "PBEsol": 0.39, "RPBE": 0.33, "optB86b-vdW": 0.33}, {"member": "Sb", "note": "Its own record lists a doubt.", "r²SCAN": -0.03, "PBEsol": 0.04, "RPBE": -0.02, "optB86b-vdW": -0.03}, {"member": "La", "note": "A host atom's hop limits the path, and atoms can take wrong sites well under its top. Cycles with two host atoms on wrong sites weren't tried, so the barrier is an upper bound. Its own record lists a doubt.", "r²SCAN": -0.49, "PBEsol": -0.46, "RPBE": -0.44, "optB86b-vdW": -0.45}, {"member": "Ir", "note": "A host atom's hop limits the path, and atoms can take wrong sites well under its top. Cycles with two host atoms on wrong sites weren't tried, so the barrier is an upper bound. Its own record lists a doubt.", "r²SCAN": 0.34, "PBEsol": 0.33, "RPBE": 0.31, "optB86b-vdW": 0.27}, {"member": "Pt", "note": "Its own record lists a doubt.", "r²SCAN": 0.75, "PBEsol": 0.66, "RPBE": 0.62, "optB86b-vdW": 0.6}, {"member": "Au", "note": "Its own record lists a doubt.", "r²SCAN": 0.96, "PBEsol": 0.83, "RPBE": 0.78, "optB86b-vdW": 0.78}, {"member": "Bi", "note": "Its own record lists a doubt.", "r²SCAN": -0.16, "PBEsol": -0.09, "RPBE": -0.14, "optB86b-vdW": -0.15}], "agreement": {"margin": 0.05, "PBEsol against r²SCAN": {"on_each_member's_sign": {"agree": 23, "disagree": 0, "too_close_to_tell": 1}, "on_each_pair's_order": {"agree": 235, "disagree": 1, "too_close_to_tell": 40}, "mean_difference": -0.0642, "mean_absolute_difference_as_percent_of_the_mean_size": 11.6, "mean_absolute_difference_in_changes_between_members_as_percent_of_their_mean_size": 18.9}, "RPBE against r²SCAN": {"on_each_member's_sign": {"agree": 23, "disagree": 0, "too_close_to_tell": 1}, "on_each_pair's_order": {"agree": 237, "disagree": 1, "too_close_to_tell": 38}, "mean_difference": -0.11, "mean_absolute_difference_as_percent_of_the_mean_size": 16.1, "mean_absolute_difference_in_changes_between_members_as_percent_of_their_mean_size": 20.9}, "optB86b-vdW against r²SCAN": {"on_each_member's_sign": {"agree": 23, "disagree": 0, "too_close_to_tell": 1}, "on_each_pair's_order": {"agree": 234, "disagree": 4, "too_close_to_tell": 38}, "mean_difference": -0.114, "mean_absolute_difference_as_percent_of_the_mean_size": 16.1, "mean_absolute_difference_in_changes_between_members_as_percent_of_their_mean_size": 20.7}}}, {"quantity": "the binding energy of the lowest pair of the guest and a vacancy, positive where they attract, in eV", "methods_and_checks": ["Calculated in the DFT code at 0 K, at r²SCAN's structures, which began from a learned potential's search. The other methods are single points. In compounds, activation energies were on average 51% off the measured ones, and 9 of 10 were too high. That misses our mark for the values."], "members": [{"member": "Li", "note": "Its own record lists a doubt.", "r²SCAN": -0.59, "PBEsol": -0.43, "RPBE": -0.42, "optB86b-vdW": -0.44}, {"member": "Be", "note": "Its own record lists a doubt.", "r²SCAN": -0.46, "PBEsol": -0.35, "RPBE": -0.34, "optB86b-vdW": -0.36}, {"member": "Na", "note": "Its own record lists a doubt.", "r²SCAN": -0.09, "PBEsol": 0.02, "RPBE": 0.03, "optB86b-vdW": -0.02}, {"member": "Mg", "note": "Its own record lists a doubt.", "r²SCAN": -0.23, "PBEsol": -0.1, "RPBE": -0.1, "optB86b-vdW": -0.13}, {"member": "Al", "note": "Its own record lists a doubt.", "r²SCAN": -0.23, "PBEsol": -0.16, "RPBE": -0.17}, {"member": "K", "note": "Its own record lists a doubt.", "r²SCAN": 1.15, "PBEsol": 1.16, "optB86b-vdW": 1.08}, {"member": "Ca", "note": "Its own record lists a doubt.", "r²SCAN": 0.89, "PBEsol": 0.92, "RPBE": 0.85, "optB86b-vdW": 0.82}, {"member": "Co", "note": "Its own record lists a doubt.", "r²SCAN": -0.24, "PBEsol": -0.15, "RPBE": -0.12, "optB86b-vdW": -0.15}, {"member": "Ni", "note": "Its own record lists a doubt.", "r²SCAN": -0.47, "PBEsol": -0.38, "RPBE": -0.38, "optB86b-vdW": -0.39}, {"member": "Cu", "note": "Its own record lists a doubt.", "r²SCAN": -0.56, "PBEsol": -0.42, "RPBE": -0.41, "optB86b-vdW": -0.43}, {"member": "Ga", "note": "Its own record lists a doubt.", "r²SCAN": -0.19, "PBEsol": -0.14, "RPBE": -0.11, "optB86b-vdW": -0.13}, {"member": "Ge", "note": "Its own record lists a doubt.", "r²SCAN": 0.22, "PBEsol": 0.19, "RPBE": 0.2, "optB86b-vdW": 0.19}, {"member": "Rh", "note": "A host atom's hop limits the path, and atoms can take wrong sites well under its top. Cycles with two host atoms on wrong sites weren't tried, so the barrier is an upper bound. Its own record lists a doubt.", "r²SCAN": 0.35, "PBEsol": 0.26, "RPBE": 0.25, "optB86b-vdW": 0.25}, {"member": "Pd", "note": "Its own record lists a doubt.", "r²SCAN": -0.32, "PBEsol": -0.28, "RPBE": -0.26, "optB86b-vdW": -0.28}, {"member": "Ag", "note": "Its own record lists a doubt.", "r²SCAN": -0.37, "PBEsol": -0.27, "RPBE": -0.23, "optB86b-vdW": -0.27}, {"member": "Cd", "note": "Its own record lists a doubt.", "r²SCAN": -0.1, "PBEsol": -0.03, "RPBE": 0.01, "optB86b-vdW": -0.03}, {"member": "In", "note": "Its own record lists a doubt.", "r²SCAN": 0.19, "PBEsol": 0.22, "RPBE": 0.23, "optB86b-vdW": 0.2}, {"member": "Sn", "note": "Its own record lists a doubt.", "r²SCAN": 0.54, "PBEsol": 0.5, "RPBE": 0.5, "optB86b-vdW": 0.5}, {"member": "Sb", "note": "Its own record lists a doubt.", "r²SCAN": 1.11, "PBEsol": 1.01, "RPBE": 1.0, "optB86b-vdW": 1.01}, {"member": "La", "note": "A host atom's hop limits the path, and atoms can take wrong sites well under its top. Cycles with two host atoms on wrong sites weren't tried, so the barrier is an upper bound. Its own record lists a doubt.", "r²SCAN": 2.64, "PBEsol": 2.54, "RPBE": 2.44, "optB86b-vdW": 2.44}, {"member": "Ir", "note": "A host atom's hop limits the path, and atoms can take wrong sites well under its top. Cycles with two host atoms on wrong sites weren't tried, so the barrier is an upper bound. Its own record lists a doubt.", "r²SCAN": 0.93, "PBEsol": 0.75, "RPBE": 0.66, "optB86b-vdW": 0.72}, {"member": "Pt", "note": "Its own record lists a doubt.", "r²SCAN": -0.08, "PBEsol": -0.08, "RPBE": -0.08, "optB86b-vdW": -0.08}, {"member": "Au", "note": "Its own record lists a doubt.", "r²SCAN": -0.26, "PBEsol": -0.19, "RPBE": -0.16, "optB86b-vdW": -0.19}, {"member": "Bi", "note": "Its own record lists a doubt.", "r²SCAN": 1.35, "PBEsol": 1.23, "RPBE": 1.21, "optB86b-vdW": 1.22}]}]}